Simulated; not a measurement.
{"formula": "Ni5GaAl2", "space_group": "Cmmm", "property": "optical response and colour of a metal", "method": {"name": "r²SCAN", "program": "dft", "known_error": "In our tests on 21 metals, its reflectance near 633 nm missed the measured one by 4 percentage points in the median, but by 19 to 28 in copper, TiN and AuAl₂, and in an earlier test by 38 in VN."}, "notes": ["The spectrum is that of independent particles, without local fields or spin–orbit coupling. The free electrons' damping isn't calculated, but taken as 0.1 eV. The transitions between bands are smeared by 0.1 eV, and their lifetimes, which would smooth peaks and dips, are left out.", "A reflectance is a flat surface's at normal incidence, and the colour is that of its mirror reflection in daylight. They and ε are means over polarisations. The film is free-standing and has that mean ε, and the sunlight is AM1.5G. The sphere is far smaller than the wavelength, and a value for a range is a mean over photon energy.", "The lowest plasmon is taken as the first energy at which ε₁ rises through zero with an ε₂ under 2, or under 5 if that zero is sharp. The strongest peak of energy loss can lie far higher. Over 8 eV ε₁ often grazes zero, so the plasmon can be many eV wide, and another zero could have counted. Its energy hasn't been tested against measurement."], "values": {"unscreened_plasma_energy_of_free_electrons_eV": 3.98, "least_unscreened_plasma_energy_over_polarisations_eV": 3.61, "polarisation_of_plasmon_and_onset": "along a", "lowest_plasmon_eV": 18.63, "interband_onset_eV": null, "reflectance_percent": {"450 nm": 46, "550 nm": 59, "633 nm": 64, "650 nm": 65}, "permittivity_at_633_nm": {"ε1": -9.8, "ε2": 18}, "interband_ε2": {"0.5 eV": 29, "0.75 eV": 57, "1 eV": 46, "1.25 eV": 44, "1.5 eV": 34, "2 eV": 17, "3 eV": 8.8, "5 eV": 11}, "plasmonic_quality_−ε1/ε2_at_633_nm": 0.54, "colour_CIELAB": {"L*": 81, "a*": -1, "b*": 12, "C*": 12}, "sunlight_absorbed_by_an_opaque_piece_percent": 39, "daylight_through_a_10_nm_film_percent": 29, "width_of_hyperbolic_range_eV": 0.0, "absorption_of_a_small_sphere_in_water_um2_per_um3": {"400 to 700 nm": 22, "700 to 1350 nm": 3.8}, "mean_interband_ε2_from_800_to_2500_nm": 44}, "structure": {"cell": {"a": 6.645, "b": 7.404, "c": 3.698}, "sites": [["Ni", "2a", 0, 0, 0], ["Ni", "4e", 0.25, 0.25, 0], ["Ni", "4h", 0.2738, 0, 0.5], ["Ga", "2b", 0.5, 0, 0], ["Al", "4j", 0, 0.2203, 0.5]], "relaxed_in": "r²SCAN", "starting_structure": "a calculated one from the Open Quantum Materials Database"}, "ground_state": {"method": "r²SCAN", "program": "dft", "energy_above_hull_meV_per_atom": 0, "magnetic_order": "none"}, "notes_on_the_results": {"notes": ["The free electrons' plasma energy is 3.98 eV (4.4 along a, 3.6 along b and 3.9 along c). The plasmon is given for light polarised along a, where the crystal conducts best. That polarisation's ε₁ first rises through zero at 0.56 eV, but with an ε₂ of 56 that is too damped to count as a plasmon. The lowest zero that is sharp, or has little loss, is the plasmon at 18.63 eV.", "Up to 8 eV, the mean ε₂ of the transitions between bands has local peaks of 59 at 0.8 eV and 12 at 4.9 eV. For light polarised along a, the ε₂ of the transitions between bands is already over 1 at 0.3 eV, the lowest energy that is looked at, so no onset is given. A clear window, in which it stays under 1 just above the plasmon, is looked for only where the plasmon lies under 5 eV.", "At 633 nm, depending on the polarisation, it reflects 70% along a, 61% along b and 62% along c, a contrast of 9 points.", "Between 0.5 and 5 eV, a small sphere of it in water absorbs with its most prominent peak at 3.52 eV, where its cross-section for each volume is 38 μm² per μm³ and ε is −0.82 + 8.4i for the polarisation that absorbs most. The sphere's plasmon needs ε₁ near −3.5 and a small ε₂.", "From 2.93 eV to 3.77 eV, ε₁ is negative for one polarisation and positive for another, and that is the widest of several such stretches. But to count as hyperbolic it has to be larger in size than ε₂ in both, and no such range is 0.05 eV wide. Within that stretch it comes nearest at 3.46 eV, where ε is −1.1 + 8.7i along a, 0.95 + 7.6i along b and 0.76 + 7.4i along c."]}, "run_times": {"this_property": ["r²SCAN single point with independent-particle optics (8 atoms, 700 k-points, 56 empty bands): 66 min on 4 vCPUs (AMD EPYC)."]}}